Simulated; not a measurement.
{"formula": "Ba2ZrVO6", "space_group": "I4/mmm", "property": "electronic permittivity and Born charges", "method": {"name": "HSE06 perturbation theory, with the ions held, on the structure from r²SCAN+U (U = 1 eV on V), in its magnetic order and averaged over that order's domains", "program": "dft", "known_error": "In our tests of HSE06 on 15 magnetic insulators, beside four in which it gave no value or didn't finish, the electronic permittivity was typically 6% from the measured one, and no crystal's mean error was much over 10%, except in two compounds of Eu, whose values were 20 and 51% too high."}, "notes": ["The indices and the reflectance, at normal incidence, hold well below the gap and above the vibrations, and the polarisability is by Clausius and Mossotti's relation. A single permittivity is a mean over directions, and the single index and the reflectance follow from the mean electronic permittivity. The principal indices are listed lowest first, and the birefringence is their spread.", "Tensors have x along a and y in the plane of a and b, and a Born tensor is that of the atom at its site's listed position, with a row for each direction of the field. An element's sites are numbered in the structure's order.", "The structure's stability wasn't tested in HSE06.", "The remaining notes are on the crystal's structure and ground state.", "r²SCAN+U can choose the wrong magnetic order, or give one to a crystal that really has none.", "A U can give moments to a compound with one d electron that really has none, as it does the metal SrVO₃, and VO₂, whose ions really pair."], "caution": "Some of these results are doubtful; see the notes after them.", "values": {"electronic_permittivity": 4.96, "refractive_index": 2.23, "principal_refractive_indices": [2.207, 2.207, 2.27], "birefringence": 0.063, "reflectance_below_the_gap": 0.145, "electronic_polarisability_Å3_per_formula_unit": 18.4, "electronic_permittivity_tensor": [[4.87, 0, 0], [0, 4.87, 0], [0, 0, 5.15]], "born_charges_e": [{"site": "Ba", "mean": 2.74, "tensor": [[2.71, 0, 0], [0, 2.71, 0], [0, 0, 2.81]]}, {"site": "Zr", "mean": 6.57, "tensor": [[6.5, 0, 0], [0, 6.5, 0], [0, 0, 6.7]]}, {"site": "V", "mean": 6.04, "tensor": [[5.47, 0, 0], [0, 5.47, 0], [0, 0, 7.16]]}, {"site": "O1", "mean": -3.15, "tensor": [[-1.94, 0, 0], [0, -1.94, 0], [0, 0, -5.57]]}, {"site": "O2", "mean": -2.95, "tensor": [[-3.38, -1.47, 0], [-1.47, -3.38, 0], [0, 0, -2.08]]}]}, "structure": {"cell": {"a": 5.806, "c": 8.027}, "sites": [["Ba", "4d", 0, 0.5, 0.25], ["Zr", "2a", 0, 0, 0], ["V", "2b", 0, 0, 0.5], ["O", "4e", 0, 0, 0.2663], ["O", "8h", 0.2547, 0.2547, 0]], "relaxed_in": "r²SCAN+U (U = 1 eV on V)", "starting_structure": "a calculated one from the Alexandria database"}, "ground_state": {"method": "r²SCAN+U", "program": "dft", "energy_above_hull_meV_per_atom": 38, "magnetic_order": "antiferromagnetic"}, "notes_on_the_results": {"notes": ["Where the gap without exact exchange is narrow or closed, as it is here, HSE06's electronic permittivity can be far off.", "The remaining notes are on the crystal's structure and ground state.", "The lowest calculated mixture of competing phases rests on the fitted energy of V, with which that metal's compounds are usually off by 0.1 eV for each of its atoms, and seldom by over 0.3. Alloys and other metal-rich compounds of V are left out in r²SCAN+U, and one of them might lower the mixture."]}, "run_times": {"this_property": ["HSE06 single point (20 atoms, 32 k-points, spin-polarised): 3.8 min on 16 vCPUs (Intel Xeon).", "HSE06 DFPT permittivity and Born charges with their ground state (20 atoms, 32 k-points, further k-points of its own for the field's response, spin-polarised): 7.5 min on 32 vCPUs (Intel Xeon).", "Together these used 5.0 vCPU-hours."]}}